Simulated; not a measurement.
{"formula": "FrCa(CO3)F", "space_group": "P-62m", "property": "band gap", "method": {"name": "HSE06, without phonons or spin–orbit coupling, but for the values that name the coupling", "program": "dft"}, "notes": ["The change that spin–orbit coupling makes to the gap is from HSE06 made self-consistent with it.", "The remaining notes are on the crystal's structure and ground state.", "Nearly all the compounds of Fr from which the hull is built are copies of like elements' compounds, so a missing competing phase is likelier than usual."], "values": {"band_gap_eV": 6.12, "gap_type": "direct", "valence_top_at": "Γ", "conduction_bottom_at": "Γ", "least_direct_gap_eV": 6.12, "band_gap_with_spin_orbit_eV": 6.11, "least_direct_gap_with_spin_orbit_eV": 6.11}, "structure": {"cell": {"a": 9.347, "c": 4.615}, "sites": [["Fr", "3f", 0.2792, 0, 0], ["Ca", "3g", 0.6143, 0, 0.5], ["C", "1b", 0, 0, 0.5], ["C", "2d", "1/3", "2/3", 0.5], ["O", "3g", 0.8622, 0, 0.5], ["O", "6k", 0.2074, 0.5196, 0.5], ["F", "3f", 0.6156, 0, 0]], "relaxed_in": "r²SCAN", "starting_structure": "a guess, made by putting other elements into another crystal's structure, with its cell estimated from like compounds, by learned potentials and a fit to DFT's volumes"}, "ground_state": {"method": "r²SCAN", "program": "dft", "energy_above_hull_meV_per_atom": 0, "band_gap_eV": 4.98, "band_gap_with_spin_orbit_eV": 4.98, "magnetic_order": "none"}, "notes_on_the_results": {"on_the_method": {"known_error": "In our tests on 19 crystals other than halides to which it gave over 6 eV, HSE06 missed the measured gap, mostly an edge of absorption, by 0.65 eV on average, and was usually too narrow."}}, "run_times": {"this_property": ["HSE06 single point with band energies (21 atoms, 16 k-points, bands at 2 k-points): 27 s on 32 vCPUs (Intel Xeon).", "HSE06 single point (21 atoms, 16 k-points): 24 s on 16 vCPUs (Intel Xeon).", "HSE06+SOC single point (21 atoms, 16 k-points): 5.4 min on 32 vCPUs (Intel Xeon).", "Together these used 3.2 vCPU-hours."]}}